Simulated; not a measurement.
{"formula": "PbPdF4", "space_group": "I4/mcm", "property": "lattice thermal conductivity", "of": {"temperature_K": 600}, "method": {"name": "the phonons' Boltzmann equation with three-phonon, four-phonon and isotope scattering, and wave-like tunnelling between branches, on forces from r²SCAN", "program": "The DFT code, phono3py 4.13 and FourPhonon 1.3, with our own scripts for the force constants", "known_error": "In our tests near 300 K, some in PBEsol, crystals that were too anharmonic for this method or had imaginary modes came out at 0.3 to 4 times the measured value."}, "notes": ["The crystal is taken as perfectly ordered, and any mixing of its elements on one kind of site, as in a solid solution, would usually lower the conductivity, and greatly if their masses differ widely.", "Wavevectors q are in the reciprocal axes of the conventional cell.", "The vibrations are calculated without spin–orbit coupling, which can shift them with such heavy atoms.", "The remaining notes are on the crystal's structure and ground state.", "Without spin–orbit coupling, the gap in r²SCAN of a compound of Pb, Bi or Po can be far wider than the real one, as it is in PbTe and Bi₂Te₃.", "With spin–orbit coupling a gap in r²SCAN is usually too narrow, so it needn't be nearer the real one than the gap without."], "caution": "Some of these results are doubtful; see the notes after them.", "structure": {"cell": {"a": 5.897, "c": 10.783}, "sites": [["Pb", "4a", 0, 0, 0.25], ["Pd", "4d", 0, 0.5, 0], ["F", "16l", 0.1686, 0.6686, 0.1301]], "relaxed_in": "r²SCAN", "starting_structure": "a calculated one from the Materials Project"}, "values": {"conductivity_W_per_m_K": null}, "ground_state": {"method": "r²SCAN", "program": "dft", "energy_above_hull_meV_per_atom": 0, "magnetic_order": "none"}, "notes_on_the_results": {"notes": ["The conductivity isn't settled, since at 600 K the calculated widths of its phonons are on average 13.9% of their frequencies, and we trust this perturbation theory only up to 8%. Without four-phonon scattering, whose calculated rates are unsure once they are so high, the mean width would be 9.0%. The fitted force constants give no imaginary phonon.", "The solution itself came to 1.09 W/(m K), as a mean over directions. That and the figures below may be far off, and count as no values. In our tests, crystals that were too anharmonic mostly came out at 0.4 to 0.9 times their measured conductivities, but CuI at 4 times. The force constants were fitted to the forces in 76 randomly displaced supercells, with Born charges found by perturbation theory with r²SCAN.", "By direction, the solution came to 0.98 W/(m K) in the plane of a and b, and 1.30 along c.", "The heat capacity is 2.57 MJ/(m³ K). In displacements as large as classical thermal motion's, the cubic forces are 30% of the harmonic ones. The strongest bonds set that figure, which says little of a loosely held atom. Over all the modes, most of which carry little heat, the phonons' widths are on average 13.9% of their frequencies, and would be 9.0% without four-phonon scattering. Four-phonon collisions make 25% of the scattering of those that carry the heat.", "Half of the heat is carried by phonons below 40 cm⁻¹, and nine tenths below 215, in a spectrum that reaches 541 and whose widest gap runs from 302 to 389. Half is carried by free paths of over 5.2 nm, in modes that hold 1.5% of the heat capacity. Half is carried by phonons that are faster than 1.6 km/s, and half by those that live longer than 2.6 ps. These medians follow whichever modes still carry the heat, so more scattering can raise them.", "By frequency, in steps of 50 cm⁻¹ from zero, the shares of the heat are 61, 20, 4, 4, 4, 2, 0, 0 and 1%, with 4% above 450. By branch, counted from the lowest at each wavevector, the first 6 carry 25, 26, 15, 10, 2 and 1%, and the other 30 together 21%.", "These are the 8 modes with the largest shares of the heat on this mesh of 810 wavevectors, each with its number of equivalent wavevectors, its frequency, speed and lifetime, and their joint share: branch 1 at q = (1/9, 0, 0), ×4, 10 cm⁻¹, 1.6 km/s, 38 ps, 3.0%; branch 1 at q = (1/9, 0, 1/5), ×8, 14 cm⁻¹, 1.5 km/s, 24 ps, 2.9%; branch 3 at q = (1/9, 0, 0), ×4, 22 cm⁻¹, 3.5 km/s, 7.9 ps, 2.8%; branch 3 at q = (1/9, 0, 1/5), ×8, 33 cm⁻¹, 3.6 km/s, 4.2 ps, 2.8%; branch 3 at q = (0, 0, 1/5), ×2, 25 cm⁻¹, 3.9 km/s, 9.0 ps, 2.0%; branch 2 at q = (1/9, 0, 0), ×4, 12 cm⁻¹, 2.0 km/s, 16 ps, 1.8%; branch 2 at q = (1/9, 0, 1/5), ×8, 16 cm⁻¹, 1.9 km/s, 9.9 ps, 1.8%; branch 2 at q = (1/9, 1/9, 1/5), ×8, 18 cm⁻¹, 1.6 km/s, 13 ps, 1.6%. The modes nearest Γ also stand for the longer waves that the mesh misses, so their shares, and those of the lowest frequencies, depend on the mesh. The four-phonon rates are sampled at random, so the lifetime and share of a mode that is scattered mostly that way can be far off.", "It would be 24% higher without four-phonon scattering, the same with one isotope of each element, and the same by relaxation times, which treat every collision as resisting the flow. Tunnelling between modes gives 37% of it, or 0.40 W/(m K), which is left out of the shares of the heat above. Our own correction for the longest sound waves, which phono3py's mesh samples poorly, gives 7% of the conductivity. In grains of 100 nm, whose walls scatter every phonon, it is 1.01 W/(m K), or 93% as much. That includes 0.40 W/(m K) of tunnelling, which was calculated again with the walls' scattering added to the modes' widths. Of the heat in those grains, tunnelling aside, half is carried below 42 cm⁻¹ and nine tenths below 222, and the lowest three branches carry 63%. With tunnelling, the conductivity within such a grain is 0.91 W/(m K) along a, 0.91 along b and 1.21 along c. Tunnelling isn't calculated again for the mean values without four-phonon scattering and with one isotope of each element, but is held at 0.40 W/(m K).", "By the fitted force constants, the lowest optical mode at Γ is 49 cm⁻¹, moving the atoms mostly along c, with 84% of its kinetic energy on Pb and 16% on F; and the lowest mode of the waves that double the cell, at q = (1/2, 1/2, 0), is 38 cm⁻¹, moving the atoms mostly perpendicular to c, with 89% of its kinetic energy on Pb and 11% on F. Under 40 cm⁻¹ the fit can be off by tens of cm⁻¹, and can hide a weak instability. A mode can be low because its atoms are heavy, so these shares needn't show which atom is held most loosely.", "At 600 K its phonons are strongly damped. Heat then also shifts their frequencies, which is left out, and can change the value by a third or more.", "A separate calculation of its harmonic spectrum, by frozen waves, found no imaginary mode at its own wavevectors."]}, "run_times": {"this_property": ["Drawing of randomly displaced supercells: 1 s on 4 vCPUs (AMD EPYC).", "r²SCAN single point, 68 runs: from 7 s (48 atoms, 9 k-points) to 24 s (60 atoms, 16 k-points) on 16 vCPUs (AMD EPYC), summing to 16 min.", "r²SCAN single point, 12 runs (36 atoms): from 15 s (9 k-points) to 27 s (12 k-points) on 4 vCPUs (AMD EPYC), summing to 4.2 min.", "r²SCAN DFPT permittivity and Born charges with their ground state (12 atoms, 75 k-points, further k-points of its own for the field's response): 22 s on 16 vCPUs (Intel Xeon).", "phono3py and FourPhonon, phonon Boltzmann transport with three-phonon scattering and randomly sampled four-phonon processes, after a fit of force constants to given forces (12 atoms, 810 three-phonon q-points): 3.5 min on 16 vCPUs (AMD EPYC).", "Together these used 5.6 vCPU-hours."]}}